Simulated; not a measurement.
{"title": "On α-AlF₃(01-12) with one added AlF₃ unit, one Al atom takes 1 tfac in exchange for the surface's halide", "sort": "ligand exchange", "process": "A model of a step in thermal atomic layer etching. Materials and reagents are varied systematically, so this pair needn't be a known or workable etch.", "surface": "α-AlF₃(01-12) with one added AlF₃ unit. The reacting atom is the added Al. It starts with 5 F as neighbours, of which 1 F is terminal.", "notation": "Each energy is that of its equation's right side less the left, so it's negative where energy is released. What isn't in square brackets is a gas. tfac is trifluoroacetylacetonate.", "series": [{"series": "On fluorides and fluorinated surfaces, a metal atom takes 1 tfac in exchange for the surface's halide", "what_changes": "the surface", "here": "α-AlF₃(01-12) with one added AlF₃ unit"}, {"series": "On surfaces of AlF₃, a metal atom takes 1 tfac in exchange for the surface's halide", "what_changes": "the face or the site", "here": "α-AlF₃(01-12) with one added AlF₃ unit"}, {"series": "On α-AlF₃(01-12) with one added AlF₃ unit, one Al atom takes 1 of an anionic ligand in exchange for the surface's halide", "what_changes": "the ligand", "here": "tfac"}, {"series": "On α-AlF₃(01-12) with one added AlF₃ unit, one Al atom takes one tfac after another", "what_changes": "their number", "here": 1}], "method": {"slab": "The slab was cut from the crystal, at r²SCAN+rVV10's lattice, as a stoichiometric and nonpolar one whose ending the learned potential PET-MAD chose. Both its sides were relaxed in r²SCAN+rVV10 before its lowest atoms were held. One formula unit was then put on top, in the lowest place that the potential found, as a model of a rough surface. For this record DFT relaxed all but the 56 held atoms of the slab's 196 (Al₄₉F₁₄₇), in a periodic cell of 13.87 by 13.87 Å at 88° (1.92 nm²) that is 32.5 Å high.", "dft": "Plane-wave PAW DFT in our DFT code, with a cutoff of 570 eV (around which the plane waves fade out), the Γ point alone, Gaussian smearing of 0.02 eV and a dipole correction. Each gas is one molecule in a box, at the same cutoff. Structures were converged on r²SCAN+rVV10's own forces, to 0.03 eV/Å unless a doubt says otherwise, by our optimiser, in which a learned potential only chooses the next point. Each energy is then a single point with a search for lower electronic states, magnetic ones included. The values in HSE06-D3(BJ), rev-vdW-DF2, RPBE and ωB97M-V are such single points on r²SCAN+rVV10's structures, and not those methods' own minima or saddles. RPBE has no dispersion term, so can put a state that dispersion binds, as it does a large adsorbed molecule, far too high.", "search": "Each changed surface was searched with the potential PET-MAD-S 1.6, learned from r²SCAN without spin, with D3(BJ) added, in 192 to 480 relaxations from random starts, short hot dynamics, ligands placed anew and hops of anions. Only forms in which every ligand is whole and bonded to the reacting atom, and no other metal atom has moved by over 1.6 Å, were counted. Those counts include a deeper search, from new starts and with more moves of anions, for the surface without its Al atom and 3 F. The vacancy was also searched without the limit on moves, which gained 0.1 eV at most. More starts were then made from these states' forms and their relatives' (with other ligands, or more or fewer, on this slab or a like one), and most were first relaxed and ranked with a second learned potential. Such a start led DFT to the given form of [the surface with 1 tfac on its Al atom and 1 F fewer]. This record's counts and times leave out that ranking, and the starts that weren't kept. Molecules' shapes and spins were searched with the learned potential OrbMol-v2. DFT relaxed the lowest one or few of each, and its own lowest is given. A lower form may exist.", "crystal": "The bulk crystal is AlF₃ in the space group R-3c, relaxed in r²SCAN+rVV10, with a 5×5×5 mesh of k-points."}, "known_errors": ["This sort missed our check against the temperatures at which chlorosilanes and TiCl₄ begin to etch fluoride powders, which tests only an order. Over 17 cases, the energy of an atom's whole removal from one flat face in r²SCAN+rVV10 put 28 of 38 like pairs (74%) in the measured order, where the mark was 75% and chance gives 50%. Those cases rest on seven slabs, and no other ligand or sort of surface was tested.", "A search with twice the effort and another seed led DFT to a form of one of the changed surfaces over 0.1 eV lower in 11 of 46 repeated cases (by up to 1.33 eV). Those repeats were made without any deeper search. On halides, slabs with 1.5 to 2.1 times the atoms changed 12 cases' energies by 0.076 eV on average (2.1% of their mean size), and by at most 0.22. VASP, on the same structures and where it found the same total moments, changed 26 cases' energies by 0.035 eV on average (1.3% of their mean size), and by at most 0.18. A finer k-mesh changed 24 cases' energies by 0.007 eV on average (0.2% of their mean size), and by at most 0.08.", "With two or more ligands on the atom, one search alone can miss a far lower form. ", "Molecules and crystals passed our check of the changes between like cases, against measured or tabulated enthalpies, which include the vibrations that these energies lack. r²SCAN+rVV10's mean errors, with their shares of the enthalpies' mean size, were 0.17 eV (5%) for 19 sublimations of halides, 0.10 eV (9%) for 13 gaseous dimers and adducts, 0.31 eV (33%) for 9 gas reactions that each exchange two to four F for Cl (half of it from InF₃ alone) and 0.33 eV (35%) for 4 reactions that form gaseous acetylacetonates. In the first two groups its values mostly lie above the enthalpies. On r²SCAN+rVV10's structures the four shares were 4, 8, 50 and 52% in HSE06-D3(BJ); 11, 10, 39 and 46% in rev-vdW-DF2; 43, 42, 41 and 53% in RPBE; 4, 5, 35 and 24% in ωB97M-V.", "Energies are electronic ones, extrapolated to no smearing, with no zero-point, thermal or entropy terms and no spin–orbit coupling. They hold for this slab and coverage, and the slab's size wasn't varied for this case.", "These are differences between minima. No barrier was calculated, nor any decomposition of the ligands, and each gas is the one written molecule, though some would condense or form larger ones."], "values": [{"quantity": "energy to take up the last ligand from its acid", "definition": "[the starting surface] + Htfac → [the surface with 1 tfac on its Al atom and 1 F fewer] + HF", "eV": {"r²SCAN+rVV10": -0.8, "HSE06-D3(BJ)": -0.62, "rev-vdW-DF2": -0.6, "ωB97M-V": -0.85}}, {"quantity": "energy for the atom to leave with its ligands", "definition": "[the surface with 1 tfac on its Al atom and 1 F fewer] → [the surface without its Al atom and 3 F] + AlF₂(tfac)", "eV": {"r²SCAN+rVV10": 3.28, "HSE06-D3(BJ)": 2.78, "rev-vdW-DF2": 2.57, "RPBE": 0.7, "ωB97M-V": 3.12}, "agreement": "The 4 methods with dispersion agree on the sign, and span 0.71 eV, or 22% of r²SCAN+rVV10's value. RPBE, without dispersion, has the same sign as r²SCAN+rVV10."}, {"quantity": "energy for the atom to leave as its plain halide", "definition": "[the starting surface] → [the surface without its Al atom and 3 F] + AlF₃", "eV": {"r²SCAN+rVV10": 3.51, "HSE06-D3(BJ)": 3.19, "rev-vdW-DF2": 2.85, "RPBE": 1.82, "ωB97M-V": 3.32}, "agreement": "The 4 methods with dispersion agree on the sign, and span 0.66 eV, or 19% of r²SCAN+rVV10's value. RPBE, without dispersion, has the same sign as r²SCAN+rVV10."}, {"quantity": "energy of the whole removal from this site", "definition": "[the starting surface] + Htfac → [the surface without its Al atom and 3 F] + AlF₂(tfac) + HF", "eV": {"r²SCAN+rVV10": 2.47, "HSE06-D3(BJ)": 2.16, "rev-vdW-DF2": 1.97, "RPBE": 1.08, "ωB97M-V": 2.26}, "agreement": "The 4 methods with dispersion agree on the sign, and span 0.50 eV, or 20% of r²SCAN+rVV10's value. RPBE, without dispersion, has the same sign as r²SCAN+rVV10."}, {"quantity": "energy of the whole removal from the bulk crystal", "definition": "[one Al atom's share of the bulk crystal] + Htfac → AlF₂(tfac) + HF", "eV": {"r²SCAN+rVV10": 2.39, "HSE06-D3(BJ)": 2.1, "rev-vdW-DF2": 1.95, "RPBE": 1.08, "ωB97M-V": 2.2}, "agreement": "The 4 methods with dispersion agree on the sign, and span 0.44 eV, or 18% of r²SCAN+rVV10's value. RPBE, without dispersion, has the same sign as r²SCAN+rVV10."}], "states": {"about": "All of these are r²SCAN+rVV10's, unless a key names another method. An atom's number is its place in the cell, and a bonded neighbour is any atom within about 1.3 times the sum of the covalent radii. A slab's gap and edges are those of the whole thin slab at its k-points, surface states and underside included, so they aren't the material's own. Where a molecule has no bound empty level, its LUMO is a state of its box. The dipole is the whole cell's, and is positive where its positive end is on top. Numbers differ from state to state. Positions are those of the reacting atom, its ligands and their bonded neighbours, or of the atoms around a vacancy, with the vacuum along +z.", "each": [{"state": "the starting surface", "formula": "Al₄₉F₁₄₇", "bonded_neighbours_Å": {"Al193": "F195 1.63, F181 1.83, F196 1.84, F194 1.84, F183 1.85"}, "bonds_that_tie_it_to_the_surface_Å": {"Al193": [1.83, 1.84, 1.84, 1.85]}, "bader_charges_e": {"Al193": 2.64}, "gap_eV": {"r²SCAN+rVV10": 6.67, "HSE06-D3(BJ)": 8.11}, "band_edges_from_the_vacuum_eV": {"r²SCAN+rVV10": {"highest_filled": -9.94, "lowest_empty": -3.27}, "HSE06-D3(BJ)": {"highest_filled": -11.13, "lowest_empty": -3.02}}, "dipole_e_Å": 0.18, "positions_Å": "F181 3.50 0.83 16.38; F183 1.04 3.36 16.57; Al193 2.30 2.06 16.99; F194 1.07 0.82 16.41; F195 2.34 2.02 18.61; F196 3.59 3.25 16.41"}, {"state": "the surface with 1 tfac on its Al atom and 1 F fewer", "formula": "Al₄₉C₅H₄O₂F₁₄₉", "other_starts_relaxed_by_dft_lie_higher_by_eV": [0.25, 0.67, 0.72, 0.73], "bonded_neighbours_Å": {"Al192": "F194 1.63, F195 1.72, F181 1.73, O205 1.74"}, "bonds_that_tie_it_to_the_surface_Å": {"Al192": [1.72, 1.73]}, "ligands'_bonds_to_metal_atoms_Å": ["tfac: O196–Al45 1.84, F199–Al16 2.02, O205–Al192 1.74"], "rise_from_its_starting_place_Å": 0.53, "bader_charges_e": {"Al192": 2.62, "O196": -1.33, "O205": -1.38, "sum over the ligands": -0.82}, "gap_eV": {"r²SCAN+rVV10": 3.53, "HSE06-D3(BJ)": 4.38}, "band_edges_from_the_vacuum_eV": {"r²SCAN+rVV10": {"highest_filled": -7.96, "lowest_empty": -4.44}, "HSE06-D3(BJ)": {"highest_filled": -8.48, "lowest_empty": -4.1}}, "dipole_e_Å": 1.58, "positions_Å": "Al16 -2.95 3.88 14.61; Al45 0.54 3.85 14.85; F181 3.76 0.82 16.46; Al192 3.82 2.18 17.52; F194 4.77 1.91 18.81; F195 4.36 3.43 16.46; O196 0.22 4.13 16.64; C197 -0.46 3.57 17.56; C198 -1.89 4.10 17.68; F199 -2.63 3.55 16.58; F200 -1.95 5.40 17.56; F201 -2.55 3.71 18.74; C202 -0.10 2.56 18.42; C203 1.19 2.00 18.48; C204 1.45 0.79 19.29; O205 2.15 2.56 17.84; H206 -0.86 2.16 19.07; H207 2.45 0.82 19.73; H208 1.40 -0.06 18.59; H209 0.69 0.63 20.05"}, {"state": "Htfac", "formula": "C₅H₅O₂F₃", "bonded_neighbours_Å": {"H1": "O11 1.02"}, "bader_charges_e": {"H1": 0.65, "O11": -1.19}}, {"state": "HF", "formula": "HF", "bonded_neighbours_Å": {"H1": "F2 0.92"}, "bader_charges_e": {"H1": 0.72, "F2": -0.72}}, {"state": "the surface without its Al atom and 3 F", "formula": "Al₄₈F₁₄₄", "bonded_neighbours_Å": {"F180": "Al35 1.66", "F192": "Al45 1.66", "Al45": "F192 1.66, F173 1.84, F169 1.84, F182 1.85, F174 1.86, F168 1.90", "Al34": "F150 1.73, F173 1.76, F149 1.76, F148 1.76, F152 1.76", "Al47": "F146 1.73, F65 1.75, F169 1.76, F145 1.76, F175 1.76", "F182": "Al16 1.76, Al45 1.85", "Al16": "F101 1.73, F102 1.75, F100 1.76, F182 1.76, F103 1.76"}, "gap_eV": {"r²SCAN+rVV10": 6.76, "HSE06-D3(BJ)": 8.2}, "dipole_e_Å": 0.0, "positions_Å": "Al16 -2.95 3.88 14.53; Al34 3.98 3.88 14.53; Al45 0.55 3.86 14.92; Al47 0.38 0.41 14.53; F180 3.59 0.81 16.50; F182 -1.21 4.09 14.41; F192 0.24 4.27 16.49"}, {"state": "AlF₂(tfac)", "formula": "AlC₅H₄O₂F₅", "bonded_neighbours_Å": {"Al1": "F2 1.64, F3 1.64, O13 1.80, O4 1.81"}, "bader_charges_e": {"Al1": 2.61, "F2": -0.88, "F3": -0.88, "O4": -1.32, "O13": -1.34}, "homo_lumo_gap_eV": {"r²SCAN+rVV10": 3.72, "HSE06-D3(BJ)": 4.58}, "positions_Å": "Al1 7.46 9.33 7.86; F2 7.55 10.93 8.22; F3 6.25 8.81 6.88; O4 7.50 8.35 9.37; C5 8.45 7.57 9.70; C6 8.21 6.86 11.04; F7 9.23 6.05 11.37; F8 7.10 6.13 10.97; F9 8.07 7.76 12.01; C10 9.61 7.32 8.98; C11 9.86 7.95 7.75; C12 11.11 7.67 6.99; O13 9.05 8.78 7.21; H14 10.33 6.62 9.38; H15 11.64 8.60 6.83; H16 10.84 7.29 6.00; H17 11.75 6.95 7.49"}, {"state": "AlF₃", "formula": "AlF₃", "bonded_neighbours_Å": {"Al1": "F4 1.63, F3 1.63, F2 1.63"}, "bader_charges_e": {"Al1": 2.6, "F4": -0.87}}]}, "run_times": ["r²SCAN+rVV10 relaxation in our DFT code, with the learned potential PET-MAD choosing the steps, 8 runs (192 to 209 atoms): 95 to 561 s each on 16 vCPUs (AMD EPYC, AMD EPYC 9755, Intel Xeon).", "r²SCAN+rVV10 single point in our DFT code, with a search for lower electronic states, 8 runs (192 to 209 atoms): 101 to 536 s each on 16 vCPUs (AMD EPYC, AMD EPYC 9755, Intel Xeon).", "search for low forms with the learned potential PET-MAD and D3(BJ), 5 runs (192 to 209 atoms): 4,066 to 7,269 s each on 16 vCPUs (AMD EPYC).", "search for low forms with the learned potential PET-MAD and D3(BJ) (196 atoms): 4,768 s on 32 vCPUs (AMD EPYC).", "rev-vdW-DF2 single point in our DFT code, with a search for lower electronic states, 4 runs (192 to 209 atoms): 75 to 250 s each on 16 vCPUs (AMD EPYC, AMD EPYC 9755).", "RPBE single point in our DFT code, with a search for lower electronic states, 4 runs (192 to 209 atoms): 63 to 159 s each on 16 vCPUs (AMD EPYC, AMD EPYC 9755, Intel Xeon).", "HSE06-D3(BJ) single point in our DFT code, with a search for lower electronic states (196 atoms): 17 s on one H200.", "ωB97M-V single point in our DFT code, with a search for lower electronic states (196 atoms): 52 s on one H200.", "HSE06-D3(BJ) single point in our DFT code, with a search for lower electronic states (209 atoms): 24 s on one H100.", "ωB97M-V single point in our DFT code, with a search for lower electronic states (209 atoms): 63 s on one H100.", "search for a molecule's low forms with the learned potential OrbMol-v2, 4 runs (2 to 17 atoms): 16 to 101 s each on 8 vCPUs (AMD EPYC).", "r²SCAN+rVV10 relaxation of a molecule in our DFT code, with the learned potential OrbMol-v2 choosing the steps, 4 runs (2 to 17 atoms): 12 to 47 s each on 16 vCPUs (AMD EPYC).", "r²SCAN+rVV10 single point of a molecule in our DFT code, with a search for lower electronic states, 2 runs (15 to 17 atoms): 43 to 94 s each on 16 vCPUs (AMD EPYC, Intel Xeon).", "rev-vdW-DF2 single point of a molecule in our DFT code, with a search for lower electronic states, 2 runs (15 to 17 atoms): 20 to 31 s each on 16 vCPUs (AMD EPYC).", "RPBE single point of a molecule in our DFT code, with a search for lower electronic states, 2 runs (15 to 17 atoms): 10 to 61 s each on 16 vCPUs (AMD EPYC, Intel Xeon).", "HSE06-D3(BJ) single point of a molecule in our DFT code, with a search for lower electronic states (15 atoms): 19 s on one H200.", "ωB97M-V single point of a molecule in our DFT code, with a search for lower electronic states (15 atoms): 22 s on one H200.", "r²SCAN+rVV10 single point of a molecule in our DFT code, with a search for lower electronic states, 2 runs (2 to 4 atoms): 29 to 32 s each on 8 vCPUs (AMD EPYC).", "rev-vdW-DF2 single point of a molecule in our DFT code, with a search for lower electronic states, 2 runs (2 to 4 atoms): 18 s each on 8 vCPUs (AMD EPYC).", "RPBE single point of a molecule in our DFT code, with a search for lower electronic states, 2 runs (2 to 4 atoms): 9 to 10 s each on 8 vCPUs (AMD EPYC).", "HSE06-D3(BJ) single point of a molecule in our DFT code, with a search for lower electronic states, 2 runs (2 to 4 atoms): 19 to 20 s each on 8 vCPUs (AMD EPYC).", "ωB97M-V single point of a molecule in our DFT code, with a search for lower electronic states, 2 runs (2 to 4 atoms): 63 to 66 s each on 8 vCPUs (AMD EPYC).", "HSE06-D3(BJ) single point in our DFT code, with a search for lower electronic states, 2 runs (192 atoms): 418 to 428 s each on 16 vCPUs (AMD EPYC).", "ωB97M-V single point in our DFT code, with a search for lower electronic states, 2 runs (192 atoms): 1,727 to 2,219 s each on 16 vCPUs (AMD EPYC).", "HSE06-D3(BJ) single point of a molecule in our DFT code, with a search for lower electronic states (17 atoms): 43 s on 16 vCPUs (AMD EPYC).", "ωB97M-V single point of a molecule in our DFT code, with a search for lower electronic states (17 atoms): 106 s on 16 vCPUs (AMD EPYC).", "r²SCAN+rVV10 single point of the bulk crystal in our DFT code, with a search for lower electronic states (8 atoms): 4 s on 16 vCPUs (AMD EPYC).", "rev-vdW-DF2 single point of the bulk crystal in our DFT code, with a search for lower electronic states (8 atoms): 4 s on 16 vCPUs (AMD EPYC).", "RPBE single point of the bulk crystal in our DFT code, with a search for lower electronic states (8 atoms): 3 s on 16 vCPUs (AMD EPYC).", "HSE06-D3(BJ) single point of the bulk crystal in our DFT code, with a search for lower electronic states (8 atoms): 42 s on 16 vCPUs (AMD EPYC).", "ωB97M-V single point of the bulk crystal in our DFT code, with a search for lower electronic states (8 atoms): 23 s on one H200."]}